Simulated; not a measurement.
{"formula": "Sr2AuGeSi2", "space_group": "Fmmm", "property": "optical response and colour of a metal", "method": {"name": "r²SCAN", "program": "dft", "known_error": "In our tests on 21 metals, its reflectance near 633 nm missed the measured one by 4 percentage points in the median, but by 19 to 28 in copper, TiN and AuAl₂, and in an earlier test by 38 in VN."}, "notes": ["The spectrum is that of independent particles, without local fields or spin–orbit coupling. The free electrons' damping isn't calculated, but taken as 0.1 eV. The transitions between bands are smeared by 0.1 eV, and their lifetimes, which would smooth peaks and dips, are left out.", "A reflectance is a flat surface's at normal incidence, and the colour is that of its mirror reflection in daylight. They and ε are means over polarisations. The film is free-standing and has that mean ε, and the sunlight is AM1.5G. The sphere is far smaller than the wavelength, and a value for a range is a mean over photon energy. The dip is the lowest clear local minimum from 390 to 750 nm, and its place is only rough.", "The lowest plasmon is taken as the first energy at which ε₁ rises through zero with an ε₂ under 2, or under 5 if that zero is sharp. The strongest peak of energy loss can lie far higher. Over 8 eV ε₁ often grazes zero, so the plasmon can be many eV wide, and another zero could have counted. Its energy hasn't been tested against measurement."], "structure": {"cell": {"a": 8.455, "b": 9.328, "c": 14.628}, "sites": [["Sr", "8f", 0.25, 0.25, 0.25], ["Sr", "8h", 0, 0.2466, 0], ["Au", "8i", 0, 0, 0.3388], ["Ge", "8i", 0, 0, 0.1634], ["Si", "16n", 0.2486, 0, 0.0804]], "relaxed_in": "r²SCAN", "starting_structure": "a calculated one from the Open Quantum Materials Database"}, "values": {"unscreened_plasma_energy_of_free_electrons_eV": 1.79, "least_unscreened_plasma_energy_over_polarisations_eV": 1.37, "polarisation_of_plasmon_and_onset": "along a", "lowest_plasmon_eV": 12.96, "interband_onset_eV": null, "reflectance_percent": {"450 nm": 45, "550 nm": 42, "633 nm": 40, "650 nm": 40}, "permittivity_at_633_nm": {"ε1": 11, "ε2": 15}, "dip_in_reflectance": {"wavelength_nm": 620, "reflectance_percent": 39}, "interband_ε2": {"0.5 eV": 12, "0.75 eV": 17, "1 eV": 18, "1.25 eV": 10, "1.5 eV": 13, "2 eV": 15, "3 eV": 12, "5 eV": 6.8}, "colour_CIELAB": {"L*": 71, "a*": -3, "b*": -3, "C*": 4}, "sunlight_absorbed_by_an_opaque_piece_percent": 57, "daylight_through_a_10_nm_film_percent": 26, "width_of_hyperbolic_range_eV": 0.0, "absorption_of_a_small_sphere_in_water_um2_per_um3": {"400 to 700 nm": 11, "700 to 1350 nm": 5.8}, "mean_interband_ε2_from_800_to_2500_nm": 15}, "ground_state": {"method": "r²SCAN", "program": "dft", "energy_above_hull_meV_per_atom": 0, "magnetic_order": "none"}, "notes_on_the_results": {"notes": ["The free electrons' plasma energy is 1.79 eV (2.2 along a, 1.4 along b and 1.7 along c). The plasmon is given for light polarised along a, where the crystal conducts best. That polarisation's ε₁ first rises through zero at 0.39 eV, but with an ε₂ of 18 that is too damped to count as a plasmon. The lowest zero that is sharp, or has little loss, is the plasmon at 12.96 eV.", "Up to 8 eV, the mean ε₂ of the transitions between bands has local peaks of 23 at 0.9 eV and 18 at 2.3 eV. For light polarised along a, the ε₂ of the transitions between bands is already over 1 at 0.3 eV, the lowest energy that is looked at, so no onset is given. A clear window, in which it stays under 1 just above the plasmon, is looked for only where the plasmon lies under 5 eV.", "At 633 nm, by axis, ε is 14 + 21i along a, 3.6 + 4.2i along b and 15 + 19i along c. Depending on the polarisation, it reflects 50% along a, 21% along b and 48% along c, a contrast of 29 points.", "The absorption of a small sphere of it in water has no strong, clear peak between 0.5 and 5 eV, but rises to 72 μm² per μm³ by 5 eV. The sphere's plasmon needs ε₁ near −3.5 and a small ε₂.", "From 3.29 eV to 6.86 eV, ε₁ is negative for one polarisation and positive for another, and that is the widest of several such stretches. But to count as hyperbolic it has to be larger in size than ε₂ in both, and no such range is 0.05 eV wide. Within that stretch it comes nearest at 4.12 eV, where ε is −4.3 + 10i along a, 4.5 + 7.8i along b and −5.3 + 9.3i along c."]}, "run_times": {"this_property": ["r²SCAN single point with independent-particle optics (12 atoms, 200 k-points, 101 empty bands, k·p interpolation between the k-points): 45 min on 4 vCPUs (AMD EPYC)."]}}